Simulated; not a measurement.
{"formula": "CsInCl3", "space_group": "I4/m", "property": "the band gap in LAK, TASK, mTASK or HLE17, semilocal stand-ins for a hybrid", "method": {"name": "a meta-GGA made for gaps, starting from the crystal as relaxed in r²SCAN+rVV10", "program": "VASP 6.6.1", "settings": {"functional": "LAK"}, "run_in": "LAK", "in_general": "Each meta-GGA is self-consistent on the ground state's structure and magnetic order, without spin–orbit coupling. Against measured gaps, our mean signed errors for s–p semiconductors and for insulators over 4.5 eV were: TASK +0.1 and −0.5 eV, mTASK +0.4 and +0.5, LAK −0.2 and −2.4, HLE17 −0.3 and −1.7, and r²SCAN −0.6 and −2.5. All were low for oxides with empty d shells, and TASK averaged −0.7 in oxides and fluorides. VASP gives the levels, and our own scripts find the band edges. Any check in GPAW calls Libxc through a wrapper of our own for LAK and HLE17, and makes some of its PAW files afresh."}, "structure": {"cell": {"a": 16.86, "c": 10.983}, "sites": [["Cs", "4d", 0, 0.5, 0.25], ["Cs", "16i", 0.1095, 0.2113, 0.2206], ["In", "2a", 0, 0, 0], ["In", "2b", 0, 0, 0.5], ["In", "8h", 0.0915, 0.6927, 0], ["In", "8h", 0.2451, 0.4165, 0], ["Cl", "4e", 0, 0, 0.2704], ["Cl", "8h", 0.048, 0.8358, 0], ["Cl", "8h", 0.0513, 0.3523, 0], ["Cl", "8h", 0.1368, 0.5521, 0], ["Cl", "8h", 0.2349, 0.7394, 0], ["Cl", "8h", 0.3631, 0.5619, 0], ["Cl", "16i", 0.0929, 0.698, 0.2328]], "relaxed_in": "r²SCAN+rVV10", "starting_structure": "a calculated one from the Open Quantum Materials Database"}, "values": {"band_gap_in_LAK_in_eV": 2.29, "excess_of_the_least_direct_gap_over_the_band_gap_in_LAK_in_eV": 0.08}, "notes_on_the_results": {"notes": ["Band gap in LAK, by VASP, on the structure that r²SCAN+rVV10 gave: 2.29 eV, indirect, from the zone-boundary point k = (0.5, 0.5, 0) to the zone-boundary point k = (0.5, 0, 0.5). The least direct gap is 2.37 eV, at the zone-boundary point k = (0.5, 0, 0.5). Here k is in the reciprocal axes of the conventional cell.", "Band gap in r²SCAN+rVV10 itself, by our DFT code in the ground state: 2.09 eV, indirect, from the zone-boundary point k = (0.5, 0.5, 0) to the zone-boundary point k = (0.5, 0, 0.5)."]}, "run_times": {"this_calculation": ["VASP, LAK ground state and band-edge search (50 atoms, 3×3×3 k-mesh): 5.6 h on 16 vCPUs (Intel Xeon)."]}}